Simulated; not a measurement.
{"material": "amorphous Sn₅₇In₃₂Ga₁₁ oxide", "family": "amorphous oxide semiconductors", "design": {"base": "Sn", "second": "Ga", "second_percent": 11, "third": "In", "third_percent": 32, "fourth": null, "fourth_percent": 0}, "nominal_atomic_percent": {"Ga": 3.95, "In": 11.49, "O": 64.09, "Sn": 20.47}, "method": "One cell of this glass, which learned potentials quenched from the melt and DFT then relaxed. One cell's values scatter about the glass's. Springs kept the hot anions from pairing. So fast a quench leaves more disorder than a real glass has, and the composition may really crystallise or unmix. VASP then calculated the cells in r²SCAN+rVV10 at one k-point, without spin. A cell counts as relaxed if no force is over 0.15 eV/Å. A learned potential proposes how the ions follow a strain or a field, and directions in which it slides are pinned. That can leave one cell's modulus a fifth too high. The moduli are Voigt's averages, an upper bound. Neighbours are counted within 1.32 times the cation's usual distance to its three nearest anions, and their means are over the cations. The mean bond length averages each kind of bond's median. The formation energy is from the elements' crystals and molecules, whose runs had their own cutoff and k-meshes, with no correction. The electrons' responses are plain r²SCAN's. The spectrum is of independent electrons on a finer mesh, with the empty bands raised by HSE06's shift. Tauc's line is fitted where α is 30,000 to 200,000 per cm, and no gap is given where it ends well below the cells' lowest transitions. The index is at 633 nm, from ε∞ in a finite field, with that spectrum's dispersion.", "check_against_measurements": {"summary": "Against measurements on dense films and bulk glasses of oxides and oxynitrides, this method's mean error, and its root-mean-square error in a change, were: density 1% low and 5% (45 cases); Young's modulus 18% low and 21% (29 cases); index 1% high and 3% (34 cases); dielectric constant κ 3% low and 37% (76 cases); Tauc gap 13% low and 23% (31 cases, and 1 with no value). Over amorphous materials of all sorts, they were 1% high and 2% for 50 bond lengths, and 1% high and 13% for 53 coordination numbers. No formation energy or thermal conductivity was compared.", "properties": {"density": {"bar": "met", "least_change_taken_as_resolved": "12%"}, "Young's modulus": {"bar": "missed, with an error in a change of 21% (23% among films), against a bar of 11% and 64% for predicting no change", "least_change_taken_as_resolved": "26%"}, "refractive index": {"bar": "missed, with an error in a change of 4.1% among films, against a bar of 3.5% and 19% for predicting no change", "least_change_taken_as_resolved": "7%"}, "dielectric constant κ": {"bar": "missed, with an error in a change of 37% (45% among films), against a bar of 15% and 90% for predicting no change", "least_change_taken_as_resolved": "57%"}, "mean bond length": {"bar": "missed, with an error in a change of 2.7% among films, against a bar of 2% and 22% for predicting no change", "least_change_taken_as_resolved": "4%"}, "mean coordination number": {"bar": "missed, with an error in a change of 13% (15% among films), against a bar of 10% and 69% for predicting no change", "least_change_taken_as_resolved": "17%"}}}, "atoms_in_the_cell": {"Ga": 5, "In": 11, "O": 66, "Sn": 21}, "density_g_per_cm3": 6.549, "youngs_modulus_gpa": 130.298, "mean_coordination": 5.595, "mean_bond_length_angstrom": 2.076, "formation_energy_ev_per_atom": -1.78, "bulk_modulus_gpa": 115.612, "shear_modulus_gpa": 49.65, "failures": [], "structure_from_the_learned_potential": {"cubic_cell_side_angstrom": 10.959, "positions_angstrom": {"Ga": [[8.263, 7.594, 5.681], [3.333, 0.543, 1.467], [6.302, 2.737, 1.288], [9.224, 9.797, 7.783], [0.837, 9.256, 6.069]], "In": [[2.168, 1.052, 4.968], [5.672, 6.154, 7.161], [3.487, 4.464, 1.947], [5.676, 3.867, 4.168], [5.255, 7.393, 3.882], [8.901, 10.438, 4.82], [2.854, 0.818, 9.009], [8.798, 4.719, 2.796], [8.471, 6.862, 9.245], [3.373, 5.67, 9.705], [8.572, 4.579, 6.185]], "O": [[6.57, 6.94, 5.435], [1.779, 4.377, 7.127], [10.155, 5.747, 9.75], [1.062, 10.263, 9.461], [3.412, 7.684, 5.056], [4.423, 7.862, 7.493], [1.279, 7.679, 10.736], [8.828, 6.487, 7.018], [6.706, 9.929, 9.941], [4.969, 5.475, 3.098], [7.214, 4.368, 1.473], [2.143, 6.741, 8.201], [9.478, 8.018, 4.185], [0.111, 0.895, 0.81], [1.681, 3.437, 2.198], [4.842, 2.884, 2.42], [1.384, 8.187, 2.86], [7.756, 9.638, 3.076], [1.423, 10.136, 4.606], [2.409, 9.865, 1.16], [2.1, 0.837, 2.81], [8.077, 9.27, 6.435], [6.7, 4.341, 7.092], [2.814, 1.647, 0.007], [4.491, 2.013, 8.073], [0.121, 2.331, 5.451], [4.512, 4.554, 8.442], [10.368, 9.107, 1.314], [7.32, 1.552, 2.361], [8.645, 2.274, 10.886], [4.09, 5.215, 5.963], [9.668, 8.644, 9.159], [5.597, 10.093, 7.281], [7.634, 4.606, 9.602], [1.903, 4.496, 10.54], [4.851, 7.746, 1.801], [10.174, 6.391, 2.03], [2.209, 6.089, 1.597], [7.041, 0.63, 4.99], [3.984, 0.331, 5.685], [3.81, 7.68, 10.232], [7.764, 7.313, 0.372], [1.703, 5.492, 4.309], [9.587, 3.578, 7.697], [5.06, 0.159, 1.68], [10.118, 0.167, 3.282], [3.716, 9.989, 9.39], [5.229, 9.439, 4.288], [9.963, 2.928, 2.9], [2.281, 9.449, 7.169], [4.781, 5.108, 0.298], [6.015, 2.165, 10.506], [7.67, 4.051, 4.423], [7.092, 1.667, 8.095], [10.388, 10.35, 6.442], [0.246, 2.587, 9.408], [10.156, 5.101, 4.487], [2.626, 3.044, 4.815], [7.395, 6.737, 2.835], [8.59, 10.786, 0.568], [9.259, 0.258, 8.963], [5.149, 2.659, 5.688], [2.047, 1.664, 7.287], [10.505, 4.029, 0.63], [0.667, 7.437, 5.818], [6.482, 7.183, 8.849]], "Sn": [[2.363, 6.284, 6.18], [6.166, 3.4, 8.822], [10.293, 10.175, 10.494], [0.722, 3.638, 4.011], [2.194, 8.589, 9.082], [0.442, 2.857, 7.382], [7.522, 0.744, 9.973], [3.544, 3.374, 6.726], [9.46, 3.789, 9.805], [2.897, 7.93, 1.226], [5.392, 8.887, 8.994], [0.857, 10.153, 2.599], [0.239, 6.853, 3.872], [0.495, 5.875, 0.364], [9.28, 1.361, 1.796], [8.686, 8.128, 2.056], [6.199, 10.882, 3.231], [6.223, 6.174, 1.219], [4.102, 9.313, 6.049], [1.103, 2.697, 0.357], [5.787, 0.995, 6.611]]}}, "structure_relaxed_by_dft": {"cubic_cell_side_angstrom": 10.937, "positions_angstrom": {"Ga": [[8.244, 7.571, 5.666], [3.346, 0.561, 1.458], [6.273, 2.728, 1.291], [9.202, 9.78, 7.775], [0.833, 9.249, 6.061]], "In": [[2.171, 1.05, 4.96], [5.656, 6.13, 7.156], [3.474, 4.458, 1.954], [5.664, 3.855, 4.167], [5.242, 7.37, 3.868], [8.897, 10.424, 4.816], [2.838, 0.813, 8.991], [8.79, 4.701, 2.772], [8.46, 6.852, 9.218], [3.359, 5.655, 9.683], [8.558, 4.559, 6.164]], "O": [[6.548, 6.914, 5.428], [1.758, 4.366, 7.106], [10.142, 5.733, 9.71], [1.068, 10.257, 9.437], [3.397, 7.667, 5.043], [4.407, 7.838, 7.482], [1.266, 7.676, 10.705], [8.819, 6.464, 7.011], [6.723, 9.897, 9.892], [4.956, 5.456, 3.087], [7.191, 4.359, 1.47], [2.124, 6.728, 8.184], [9.459, 8.014, 4.174], [0.115, 0.891, 0.811], [1.663, 3.447, 2.193], [4.804, 2.852, 2.424], [1.398, 8.179, 2.857], [7.747, 9.636, 3.067], [1.427, 10.116, 4.59], [2.41, 9.86, 1.151], [2.106, 0.856, 2.804], [8.057, 9.252, 6.421], [6.689, 4.316, 7.075], [2.815, 1.663, 0.003], [4.478, 2.002, 8.063], [0.1, 2.33, 5.446], [4.495, 4.537, 8.422], [10.362, 9.095, 1.318], [7.303, 1.553, 2.369], [8.631, 2.267, 10.872], [4.079, 5.2, 5.943], [9.666, 8.625, 9.151], [5.586, 10.062, 7.278], [7.604, 4.6, 9.598], [1.883, 4.488, 10.513], [4.84, 7.728, 1.784], [10.153, 6.392, 2.018], [2.198, 6.08, 1.581], [7.035, 0.63, 4.995], [3.984, 0.323, 5.661], [3.808, 7.662, 10.216], [7.769, 7.297, 0.362], [1.703, 5.484, 4.291], [9.554, 3.559, 7.686], [5.072, 0.13, 1.661], [10.107, 0.162, 3.276], [3.717, 9.975, 9.389], [5.228, 9.413, 4.277], [9.954, 2.917, 2.9], [2.286, 9.443, 7.157], [4.771, 5.083, 0.292], [5.997, 2.148, 10.487], [7.657, 4.039, 4.4], [7.088, 1.659, 8.083], [10.37, 10.358, 6.439], [0.252, 2.572, 9.396], [10.133, 5.101, 4.478], [2.622, 3.045, 4.8], [7.372, 6.737, 2.828], [8.567, 10.753, 0.579], [9.255, 0.272, 8.952], [5.133, 2.639, 5.672], [2.04, 1.655, 7.266], [10.463, 4.031, 0.637], [0.654, 7.427, 5.807], [6.463, 7.155, 8.85]], "Sn": [[2.347, 6.269, 6.168], [6.149, 3.388, 8.809], [10.284, 10.165, 10.477], [0.719, 3.63, 4.01], [2.193, 8.577, 9.061], [0.432, 2.842, 7.375], [7.513, 0.742, 9.958], [3.534, 3.364, 6.709], [9.434, 3.782, 9.784], [2.886, 7.924, 1.224], [5.375, 8.858, 8.99], [0.866, 10.147, 2.586], [0.243, 6.849, 3.858], [0.484, 5.875, 0.355], [9.261, 1.353, 1.806], [8.668, 8.128, 2.047], [6.19, 10.869, 3.238], [6.214, 6.165, 1.2], [4.098, 9.289, 6.035], [1.095, 2.697, 0.363], [5.777, 0.985, 6.611]]}}, "run_times": ["melt and quench on the learned potential PET-MAD-S 1.6 (with VASP's single points, to correct its pressure), 6 runs (103 atoms): 3,024 to 12,604 s each on 16 vCPUs (AMD EPYC, Intel Xeon).", "r²SCAN+rVV10 relaxation in VASP, 6 runs (103 atoms): 901 to 4,110 s each on 16 vCPUs (AMD EPYC).", "r²SCAN response to a field in VASP, 4 runs (103 atoms): 1,809 to 4,477 s each on 16 vCPUs (AMD EPYC, Intel Xeon).", "r²SCAN+rVV10 force constants in VASP, 4 runs (103 atoms): 1,764 to 2,348 s each on 16 vCPUs (AMD EPYC).", "r²SCAN+rVV10 elastic constants in VASP, 6 runs (103 atoms): 2,410 to 3,332 s each on 16 vCPUs (AMD EPYC, Intel Xeon).", "HSE06 levels in VASP, 4 runs (103 atoms): 302 to 583 s each on 16 vCPUs (AMD EPYC).", "r²SCAN optical spectrum in VASP, 4 runs (103 atoms): 1,451 to 2,640 s each on 16 vCPUs (AMD EPYC)."]}